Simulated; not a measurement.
{"formula": "AuIn", "space_group": "Cmcm", "property": "optical response and colour of a metal", "method": {"name": "r²SCAN", "program": "dft", "known_error": "In our tests on 21 metals, its reflectance near 633 nm missed the measured one by 4 percentage points in the median, but by 19 to 28 in copper, TiN and AuAl₂, and in an earlier test by 38 in VN."}, "notes": ["The spectrum is that of independent particles, without local fields or spin–orbit coupling. The free electrons' damping isn't calculated, but taken as 0.1 eV. The transitions between bands are smeared by 0.1 eV, and their lifetimes, which would smooth peaks and dips, are left out.", "A reflectance is a flat surface's at normal incidence, and the colour is that of its mirror reflection in daylight. They and ε are means over polarisations. The film is free-standing and has that mean ε, and the sunlight is AM1.5G. The sphere is far smaller than the wavelength, and a value for a range is a mean over photon energy.", "r²SCAN puts the filled d bands of Au too high, so any transitions from them begin too low, in a true metal by some tenths of an eV.", "The lowest plasmon is taken as the first energy at which ε₁ rises through zero with an ε₂ under 2, or under 5 if that zero is sharp. The strongest peak of energy loss can lie far higher. Over 8 eV ε₁ often grazes zero, so the plasmon can be many eV wide, and another zero could have counted. Its energy hasn't been tested against measurement."], "structure": {"cell": {"a": 3.696, "b": 10.678, "c": 4.272}, "sites": [["Au", "4c", 0, 0.0911, 0.25], ["In", "4c", 0, 0.3535, 0.25]], "relaxed_in": "r²SCAN", "starting_structure": "a calculated one from the Open Quantum Materials Database"}, "values": {"unscreened_plasma_energy_of_free_electrons_eV": 7.7, "least_unscreened_plasma_energy_over_polarisations_eV": 7.28, "polarisation_of_plasmon_and_onset": "along c", "lowest_plasmon_eV": 11.15, "interband_onset_eV": null, "reflectance_percent": {"450 nm": 80, "550 nm": 79, "633 nm": 78, "650 nm": 78}, "permittivity_at_633_nm": {"ε1": -24, "ε2": 24}, "interband_ε2": {"0.5 eV": 44, "0.75 eV": 51, "1 eV": 63, "1.25 eV": 46, "1.5 eV": 33, "2 eV": 22, "3 eV": 6.6, "5 eV": 3.5}, "plasmonic_quality_−ε1/ε2_at_633_nm": 1.0, "colour_CIELAB": {"L*": 91, "a*": 0, "b*": -1, "C*": 1}, "sunlight_absorbed_by_an_opaque_piece_percent": 20, "daylight_through_a_10_nm_film_percent": 16, "width_of_hyperbolic_range_eV": 0.0, "absorption_of_a_small_sphere_in_water_um2_per_um3": {"400 to 700 nm": 8.6, "700 to 1350 nm": 2.3}, "mean_interband_ε2_from_800_to_2500_nm": 49}, "ground_state": {"method": "r²SCAN", "program": "dft", "energy_above_hull_meV_per_atom": 7, "magnetic_order": "none"}, "notes_on_the_results": {"notes": ["The free electrons' plasma energy is 7.70 eV (7.5 along a, 7.3 along b and 8.3 along c). The plasmon is given for light polarised along c, where the crystal conducts best. With the transitions between bands, the lowest plasmon lies at 11.15 eV, where that polarisation's ε₁ rises through zero and ε₂, with the free electrons' part, is 1.3.", "Up to 8 eV, the mean ε₂ of the transitions between bands has a local peak of 64 at 1.0 eV. For light polarised along c, the ε₂ of the transitions between bands is already over 1 at 0.3 eV, the lowest energy that is looked at, so no onset is given. A clear window, in which it stays under 1 just above the plasmon, is looked for only where the plasmon lies under 5 eV.", "At 633 nm, depending on the polarisation, it reflects 81% along a, 73% along b and 78% along c, a contrast of 8 points.", "The absorption of a small sphere of it in water has no strong, clear peak between 0.5 and 5 eV, but rises to 145 μm² per μm³ by 5 eV. The sphere's plasmon needs ε₁ near −3.5 and a small ε₂.", "The remaining notes are on the crystal's structure and ground state.", "The crystal lies 7 meV per atom above another structure of this formula, one from our own calculations in space group Cmcm too but with its atoms arranged differently."]}, "run_times": {"this_property": ["r²SCAN single point with independent-particle optics (4 atoms, 672 k-points, 336-point k-mesh for the optics, 59 bands, k·p interpolation between the k-points): 34 s on 4 vCPUs (AMD EPYC)."]}}